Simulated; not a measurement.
{"formula": "Ti3WIr2", "space_group": "P4/mmm", "property": "orbital make-up of the electronic states", "method": {"name": "r²SCAN, with Löwdin's projections of the states", "program": "our DFT code", "known_error": "In our tests on 61 crystals, our DFT code and VASP agreed within 0.05 eV on a centre and 1 point on a share nine times in ten, but another choice of orbitals often changes a share by 10 to 60% of itself, and typically moves a centre by 0.1 eV, or by 0.3 for an early metal's d and 0.7 for a metal's p."}, "notes": ["Our DFT code projects the states on free atoms' orbitals, made orthogonal by Löwdin's method, and our own script averages over energy, so counts and shares are approximate.", "A shell's centre is the mean energy of the middle 80% of its filled states, over all its element's atoms, and its marks are the means around their 10% and 90% points. Its count includes its share of the bonds, so a formally empty shell has one too.", "Energies are from the Fermi level, and states are counted down to −12 eV, or −17 for Ti 3d and W 5d. A shell may have gaps between its marks, so its centre is a mean and needn't be a level. Weight in a distant band can pull a mark far out, and the centre too.", "Densities of states are of both spins, and are converged to about 5%, except beside narrow peaks and in dips. Those at the Fermi level are averaged over about 0.1 eV, so beside a steep edge they take in its tail.", "The rest of the states lies in shells that aren't named, such as most elements' outer s, or in no orbital, as between the atoms. Most metals' empty p shells aren't projected on, so their neighbours' counts and shares take in part of that weight.", "These states are calculated without spin–orbit coupling, which would split Ir 5d and W 5d."], "values": {"filled_shells": {"Ti 3d": {"electrons_per_atom": 2.8, "centre_eV": -2.61, "lower_mark_eV": -5.2, "upper_mark_eV": -0.6}, "W 5d": {"electrons_per_atom": 5.2, "centre_eV": -2.04, "lower_mark_eV": -4.0, "upper_mark_eV": -0.6}, "Ir 5d": {"electrons_per_atom": 8.0, "centre_eV": -3.86, "lower_mark_eV": -5.4, "upper_mark_eV": -2.1}}, "states_at_the_fermi_level_per_eV_per_atom": 0.59, "mean_states_per_eV_per_atom_in_ranges_from_the_fermi_level": {"−1.5 to 0 eV": 0.69, "−0.3 to 0 eV": 0.51, "0 to 0.3 eV": 0.74, "0 to 1.5 eV": 1.22}, "shares_at_the_fermi_level_percent": {"Ti 3d": 40, "Ir 5d": 33, "W 5d": 17, "the rest": 10}, "states_at_the_fermi_level_per_eV_per_atom_of_its_element": {"Ti 3d": 0.48, "W 5d": 0.61, "Ir 5d": 0.58}}, "structure": {"cell": {"a": 3.121, "c": 9.338}, "sites": [["Ti", "1a", 0, 0, 0], ["Ti", "2g", 0, 0, 0.3358], ["W", "1d", 0.5, 0.5, 0.5], ["Ir", "2h", 0.5, 0.5, 0.1608]], "relaxed_in": "r²SCAN", "starting_structure": "a calculated one from the Alexandria database"}, "ground_state": {"method": "r²SCAN", "program": "our DFT code", "energy_above_hull_meV_per_atom": 57, "magnetic_order": "none"}, "notes_on_the_results": {"notes": ["Within 1.5 eV of the Fermi level the density of states, per eV and atom and averaged over about 0.1 eV, is highest (1.71) at +1.30 eV. Within 1.5 eV of the Fermi level it is lowest (0.49) at −0.15 eV.", "The remaining notes are on the crystal's structure and ground state.", "The crystal lies 57 meV per atom above another structure of this formula, one built by analogy with a form of Ti₃MoIr₂, in space group Cmmm."]}, "run_times": {"this_property": ["Our DFT code, r²SCAN single point with density of states (6 atoms, 484 k-points, 3,087-point k-mesh for the density of states): 34 s on 4 vCPUs (Intel Xeon)."]}}